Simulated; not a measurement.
{"formula": "BaCuP2O7", "space_group": "P-1", "property": "lattice thermal conductivity", "of": {"temperature_K": 300}, "method": {"name": "the phonons' Boltzmann equation with three-phonon, four-phonon and isotope scattering but none by spins, and wave-like tunnelling between branches, on forces from r²SCAN", "program": "The DFT code, phono3py 4.13 and FourPhonon 1.3, with our own scripts for the force constants", "known_error": "In our test of r²SCAN near 300 K on 44 crystals that are bonded in three dimensions, it lay typically 13% above single crystals' measured values and 50% above polycrystals', and one in ten was off by a factor of 2. None of those was a metal or a magnet, or held hydrogen."}, "notes": ["The conductivity is a mean over directions, for the perfect lattice as it is at 0 K, whether or not that survives to this temperature.", "The force constants were fitted to the forces in 70 randomly displaced supercells, with Born charges found by perturbation theory with PBEsol+U, on the crystal as relaxed in that, with a U of 7 eV on Cu.", "The forces are those of the antiferromagnetic state that was calculated, at 0 K. Heat that the spins carry is left out, and so is their scattering of phonons. That scattering would lower the lattice's part, above all where the spins are disordered. In our test at 300 K, MnF₂, MnO and MnTe, and NiO and Fe₂O₃ with a U, came out at 0.7 to 1.4 times their measured conductivities, but Cr₂O₃ at 3.4 times.", "The strongest bonds set the cubic forces' share, which says little of a loosely held atom.", "The carriers' medians are weighted by the heat that each mode carries, and that of the free path needn't be the product of the other two. These medians follow whichever modes still carry the heat, so more scattering can raise them.", "Branches are counted from the lowest at each wavevector.", "The phonons' mesh has 315 wavevectors, and a listed mode's share of the heat is that of all its equivalent wavevectors together. The modes nearest Γ also stand for the longer waves that the mesh misses, so their shares, and those of the lowest frequencies, depend on the mesh. The four-phonon rates are sampled at random, so the lifetime and share of a mode that is scattered mostly that way can be far off.", "Tunnelling between branches is in the conductivity, and is left out of the shares of the heat and of the medians.", "The grains' walls are taken to scatter every phonon.", "The heat capacity and the diffusivity too are the vibrations' alone.", "Wavevectors q are in the reciprocal axes of the conventional cell.", "The remaining notes are on the crystal's structure and ground state.", "r²SCAN can choose the wrong magnetic order, or give one to a crystal that really has none."], "caution": "Some of these results are doubtful; see the notes after them.", "values": {"conductivity_W_per_m_K": 2.1, "conductivity_by_axis_W_per_m_K": null, "isotopically_pure_conductivity_W_per_m_K": 2.1, "conductivity_in_100_nm_grains_W_per_m_K": 1.7, "frequency_below_which_heat_is_carried_in_100_nm_grains_cm-1": {"50%": 63, "90%": 284}, "percent_of_heat_by_the_lowest_three_branches_in_100_nm_grains": 55, "lattice_thermal_diffusivity_mm2_per_s": 0.97, "isochoric_heat_capacity_MJ_per_m3_K": 2.15, "heat_carriers": {"median_free_path_nm": 12, "median_speed_km_per_s": 2.3, "median_lifetime_ps": 4.9, "percent_of_heat_capacity_that_carries_half_the_heat": 1.0}, "frequency_below_which_heat_is_carried_cm-1": {"50%": 52, "90%": 215}, "percent_of_heat_by_frequency_cm-1": {"0 to 50": 44, "50 to 100": 29, "100 to 150": 9, "150 to 200": 7, "200 to 250": 2, "250 to 300": 1, "300 to 350": 1, "350 to 400": 2, "over 400": 5}, "percent_of_heat_by_branch": {"1": 22, "2": 21, "3": 20, "4": 3, "5": 3, "6": 2, "7 to 66": 29}, "modes_that_carry_the_most_heat": [{"branch": 1, "at": "q = (0, 1/7, 0)", "equivalent_wavevectors": 2, "frequency_cm-1": 14, "speed_km_per_s": 2.0, "lifetime_ps": 96, "percent_of_heat": 3.1}, {"branch": 3, "at": "q = (0, 1/7, −1/5)", "equivalent_wavevectors": 2, "frequency_cm-1": 49, "speed_km_per_s": 5.1, "lifetime_ps": 11, "percent_of_heat": 3.0}, {"branch": 3, "at": "q = (1/9, −1/7, 0)", "equivalent_wavevectors": 2, "frequency_cm-1": 50, "speed_km_per_s": 5.6, "lifetime_ps": 12, "percent_of_heat": 3.0}, {"branch": 1, "at": "q = (1/9, 0, 0)", "equivalent_wavevectors": 2, "frequency_cm-1": 17, "speed_km_per_s": 2.4, "lifetime_ps": 56, "percent_of_heat": 2.7}, {"branch": 3, "at": "q = (0, 0, 1/5)", "equivalent_wavevectors": 2, "frequency_cm-1": 50, "speed_km_per_s": 5.0, "lifetime_ps": 8.6, "percent_of_heat": 2.4}, {"branch": 3, "at": "q = (1/9, 0, 0)", "equivalent_wavevectors": 2, "frequency_cm-1": 48, "speed_km_per_s": 5.8, "lifetime_ps": 7.3, "percent_of_heat": 2.1}, {"branch": 3, "at": "q = (0, 1/7, 0)", "equivalent_wavevectors": 2, "frequency_cm-1": 27, "speed_km_per_s": 4.0, "lifetime_ps": 16, "percent_of_heat": 2.0}, {"branch": 2, "at": "q = (0, 1/7, 0)", "equivalent_wavevectors": 2, "frequency_cm-1": 16, "speed_km_per_s": 2.4, "lifetime_ps": 43, "percent_of_heat": 1.9}], "heat_capacity_weighted_anharmonic_linewidth_percent_of_frequency": 2.4, "cubic_forces_at_classical_thermal_displacements_percent_of_harmonic": 14, "four_phonon_percent_of_heat_carrying_phonons_scattering": 17, "tunnelling_percent_of_conductivity": 13}, "structure": {"cell": {"a": 5.225, "b": 7.424, "c": 7.598, "alpha": 103.07, "beta": 91.39, "gamma": 95.76}, "sites": [["Ba", "2i", 0.1943, 0.2764, 0.4267], ["Cu", "2i", 0.18, 0.1441, 0.9017], ["P", "2i", 0.2886, 0.6885, 0.902], ["P", "2i", 0.3108, 0.7662, 0.283], ["O", "2i", 0.0874, 0.888, 0.295], ["O", "2i", 0.0911, 0.8326, 0.9163], ["O", "2i", 0.2183, 0.5234, 0.75], ["O", "2i", 0.274, 0.6205, 0.0898], ["O", "2i", 0.2986, 0.6563, 0.4275], ["O", "2i", 0.4279, 0.1189, 0.711], ["O", "2i", 0.4365, 0.2191, 0.1012]], "relaxed_in": "r²SCAN", "starting_structure": "a measured one from the Crystallography Open Database"}, "ground_state": {"method": "r²SCAN", "program": "dft", "energy_above_hull_meV_per_atom": 0, "magnetic_order": "antiferromagnetic"}, "notes_on_the_results": {"notes": ["The values by direction aren't settled, since the mesh of phonons is too coarse for them.", "The conductivity would be 22% higher without four-phonon scattering, and 1% lower in the relaxation-time approximation.", "Our own correction for the longest sound waves, which phono3py's mesh samples poorly, gives 13% of the conductivity.", "Tunnelling isn't calculated again for the mean values without four-phonon scattering, with one isotope of each element and in grains, but is held at 0.27 W/(m K).", "By the fitted force constants, the lowest optical mode at Γ is 61 cm⁻¹, moving the atoms mostly along a, with 59% of its kinetic energy on Ba, 21% on O and 12% on Cu; and the lowest mode of the waves that double the cell, at q = (0, 1/2, 0), is 34 cm⁻¹, moving the atoms mostly along a, with 50% of its kinetic energy on Ba, 24% on O, 14% on P and 13% on Cu. Under 40 cm⁻¹ the fit can be off by tens of cm⁻¹, and can hide a weak instability.", "A separate calculation of its harmonic spectrum, by frozen waves, found no imaginary mode at its own wavevectors.", "The remaining notes are on the crystal's structure and ground state.", "Without a U, the gap in r²SCAN of a compound with moments on an open d shell can be several times too narrow."]}, "run_times": {"this_property": ["Drawing of randomly displaced supercells: 5 s on 4 vCPUs (AMD EPYC).", "r²SCAN single point, 74 runs (spin-polarised): from 39 s (132 atoms, 4 k-points) to 4.1 min (220 atoms, 2×2×2 k-mesh) on 16 vCPUs, summing to 1.9 h.", "PBEsol+U single point, 3 runs (44 atoms, spin-polarised): from 12 s (18 k-points) to 58 s (80 k-points) on 16 vCPUs (AMD EPYC), summing to 85 s.", "PBEsol+U search for the lowest filling of the orbitals (44 atoms, 8 k-points, spin-polarised, light settings): 83 s on 4 vCPUs (Intel Xeon).", "PBEsol+U relaxation (44 atoms, 18 k-points, spin-polarised, 6 steps): 24 s on 16 vCPUs (AMD EPYC).", "PBEsol+U single point with band energies, 2 runs (44 atoms, 80 k-points, spin-polarised): 66 s (bands at 30 k-points) and 2.4 min (bands at 76 k-points) on 16 vCPUs (AMD EPYC).", "PBEsol+U DFPT permittivity and Born charges with their ground state (44 atoms, 36 k-points, 4×4×4 k-mesh for the field's response in a reduced basis, spin-polarised): 11 min on 32 vCPUs (AMD EPYC).", "phono3py and FourPhonon, phonon Boltzmann transport with three-phonon scattering and randomly sampled four-phonon processes, after a fit of force constants to given forces (22 atoms, 315 three-phonon q-points): 22 min on 16 vCPUs (AMD EPYC).", "Together these used 44 vCPU-hours."]}}